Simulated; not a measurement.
{"formula": "YbPdBi", "space_group": "F-43m", "property": "surface energy and work function", "of": {"face": "(1 0 0)", "terminations": ["Pd, with YbBi at 1.67 Å beneath it as cut", "YbBi, with Pd at 1.67 Å beneath it as cut"]}, "method": {"name": "r²SCAN+rVV10 on a slab", "program": "dft"}, "notes": ["The cut breaks 9.0 Pd–Bi (2.88 Å), 9.0 Yb–Bi (3.33 Å) and 9.0 Yb–Pd (2.88 Å) bonds per nm², for the two new faces together.", "The slab's two sides differ, so its energy and stress are their means, and any pair of numbers is in the order of the terminations.", "The slab is bare and stoichiometric. A learned potential (PET-OMat) chose its cut and starting positions, from which r²SCAN+rVV10 relaxed it, with its middle held.", "The values leave out spin–orbit coupling.", "The remaining notes are on the crystal's structure and ground state.", "r²SCAN binds trivalent Yb too weakly, by about 0.6 eV for each Yb atom beyond its usual error, and divalent YbCl₂ by 0.4, in our tests against measurement. It also puts Yb's filled 4f levels too high, which narrows the gap of a compound of divalent Yb or closes it.", "r²SCAN+rVV10 can give a metal moments that are too large, or that the real one lacks, and can choose the wrong order."], "caution": "Some of these results are doubtful; see the notes after them.", "values": {"mean_surface_energy_J_per_m2": null, "work_function_eV": null}, "structure": {"cell": {"a": 6.662}, "sites": [["Yb", "4a", 0, 0, 0], ["Pd", "4c", 0.25, 0.25, 0.25], ["Bi", "4b", 0.5, 0.5, 0.5]], "relaxed_in": "r²SCAN+rVV10", "starting_structure": "a calculated one from the Materials Project", "slab": {"atoms": 24, "thickness_A": 13.3, "surface_cell": {"a": 6.66, "b": 6.66, "gamma": 90.0}}}, "ground_state": {"method": "r²SCAN+rVV10", "program": "dft", "energy_above_hull_meV_per_atom": 0, "magnetic_order": "antiferromagnetic", "kind_of_order_is_decided_in_this_method": false}, "notes_on_the_results": {"notes": ["Those differ slightly, which adds to the error of any difference between the runs, and can by itself fail a check.", "The slab, or the cell that it's set against, may not have kept the crystal's state of spins and orbitals. So its figures are unreliable, and none is given as a value.", "The remaining notes are on the crystal's structure and ground state.", "Learned potentials relaxed some other structures of this formula and put them higher, and DFT didn't calculate them, so one may still be lower.", "The magnetic order is undecided, since the lowest states are too close to rank with confidence.", "Spin–orbit coupling takes the ground state's density of states at the Fermi level from 2.07 to 4.07 per eV per atom. So large a change may come from a sharp peak, and is then unreliable.", "Spin–orbit coupling takes the ground state's largest spin moment from 0.38 to 0.26 μB."], "on_the_method": {"known_error": "None applies, since it gives no value."}}, "run_times": {"this_property": ["The learned potential PET-OMat, first guess at the structure, which DFT may not use (12 atoms): 9 s on 4 vCPUs (AMD EPYC).", "The learned potential PET-OMat, screening and relaxations of candidate slabs, 3 runs (at most 96 atoms): from 25 s (1 face) to 88 s (8 faces) on 16 vCPUs (AMD EPYC), summing to 2.7 min.", "r²SCAN+rVV10 relaxation in a fixed cell, 3 runs (spin-polarised, cell with vacuum): from 6.1 min (24 atoms, 36 k-points, 6 steps) to 11 min (36 atoms, 20 k-points, 5 steps) on 16 vCPUs, summing to 27 min.", "r²SCAN+rVV10 single point, 6 runs (spin-polarised): from 1.9 min (12 atoms, 686 k-points) to 21 min (36 atoms, 42 k-points, cell with vacuum) on 16 vCPUs (AMD EPYC), summing to 57 min.", "r²SCAN+rVV10 relaxation in a fixed cell, with its SCF unconverged (24 atoms, 36 k-points, spin-polarised, cell with vacuum): 35 min on 16 vCPUs (AMD EPYC).", "r²SCAN+rVV10 relaxation in a fixed cell (24 atoms, 36 k-points, spin-polarised, cell with vacuum, 4 steps): 2.5 h on 32 vCPUs (AMD EPYC).", "r²SCAN+rVV10 single point, with its SCF unconverged (24 atoms, 81 k-points, spin-polarised, cell with vacuum): 1.8 h on 16 vCPUs (AMD EPYC).", "r²SCAN+rVV10 single point (24 atoms, 81 k-points, spin-polarised, cell with vacuum): 5.6 h on 32 vCPUs (Intel Xeon).", "Together these used 322 vCPU-hours.", "These runs were for 4 cuts of its faces together."]}}